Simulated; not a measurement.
{"formula": "Cu3N", "space_group": "Pm-3m", "property": "the electronic and static permittivities, Born charges and optical vibrations at Γ", "method": {"name": "the dielectric response, starting from the crystal as relaxed in BLYP", "program": "our DFT code", "run_in": "BLYP", "as_run": ["Our DFT code calculated the response to a field and the vibrations at Γ by perturbation theory in BLYP, for the relaxed crystal. The k-mesh may be coarse for the vibrations. It wasn't refined further, since a small error in their forces would change the static permittivity by under 4%."], "by_quantity": ["birefringence: BLYP, of the electrons alone, at long wavelengths; in size", "refractive index: BLYP, of the electrons alone, at long wavelengths"], "in_general": "Perturbation theory gives the electronic permittivity and, except in most magnets, the Born charges. Where it can't take the ground state's functional, another stands in. Harmonic vibrations give the ions' part. Against measurements, r²SCAN's electronic permittivity was typically 5% off (HSE06's 2%), at worst 31% high or 66% low, and the top frequency 3%. Across 120 crystals, r²SCAN's static permittivity was typically 4% off below 20, and 21% above. Our DFT code gives the electrons' response and force constants. A repeat uses VASP. Our own scripts take slopes where runs give only forces or Berry phases, impose symmetry and sum rules, find the modes, and apply Gonze and Lee's formulas.", "caveats": ["In our tests r²SCAN's ε∞ was 7% above measurement in GaAs, but 29% in Cu₂O, whose band edge has d states."]}, "notes": ["Our DFT code calculated the response to a field and the vibrations at Γ by perturbation theory in BLYP, for the relaxed crystal. The k-mesh may be coarse for the vibrations. It wasn't refined further, since a small error in their forces would change the static permittivity by under 4%."], "caution": "Some of these results are doubtful; see the notes after them.", "values": {"electronic_permittivity": 10.42, "static_permittivity": 10.9, "refractive_index": 3.229, "birefringence": 0, "lowest_optical_vibration_at_Γ_in_cm⁻¹": 79, "highest_vibration_at_Γ_without_the_longitudinal_shift_in_cm⁻¹": 575, "highest_vibration_at_Γ_with_the_longitudinal_shift_in_cm⁻¹": 588}, "structure": {"cell": {"a": 3.892}, "sites": [["Cu", "3c", 0, 0.5, 0.5], ["N", "1b", 0.5, 0.5, 0.5]], "relaxed_in": "BLYP", "starting_structure": "a measured one from the Crystallography Open Database"}, "notes_on_the_results": {"notes": ["Electronic permittivity ε∞, with the ions held: 10.42. Well below the gap and above the vibrations, the mean gives a refractive index of 3.229. In BLYP, whose gaps are usually too narrow, the least direct gap is only 1.09 eV, so the index and the figures that follow from it may be too large. In our tests r²SCAN's ε∞ was 7% above measurement in GaAs, but 29% in Cu₂O, whose band edge has d states.", "Born charges in e, as means over directions: Cu +0.49 (principal values −0.01, −0.01 and +1.48), N −1.46.", "Static permittivity, with the ions free and the cell held: 10.9. Of the 0.47 that the ions add to the mean, 0.47 comes from the vibration at 575 cm⁻¹ (kinetic energy 82% N and 18% Cu). The polar vibrations' mean frequency, weighted by what each adds and taken over inverse squares, is 575 cm⁻¹.", "Optical vibrations at Γ, without the longitudinal shift, in cm⁻¹: 79 (×3), 137* (×3), 575* (×3). Those marked * are infrared-active. The lowest one's kinetic energy is 100% Cu, and the highest one's 82% N and 18% Cu. With the field that a long polar wave brings, the highest frequency in any direction is 588 cm⁻¹."], "on_the_method": {"caveats": ["In BLYP, whose gaps are usually too narrow, the least direct gap is only 1.09 eV, so the index and the figures that follow from it may be too large."]}}, "run_times": {"this_calculation": ["Our DFT code, BLYP DFPT Γ-point phonons, permittivity and Born charges with their ground state (4 atoms, 500 k-points, 2,916-point k-mesh for the density and further k-points of its own for the field's response): 24 s on 4 vCPUs (AMD EPYC)."]}}